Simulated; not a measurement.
{"formula": "Rb3Ce3InS8", "space_group": "R-3m", "property": "a calculation that gave no result", "of": {"calculation": "magnetocrystalline anisotropy", "settings": {"functional": "r2SCAN", "self-consistent": false}}, "method": {"name": "magnetocrystalline anisotropy, for the crystal as relaxed in r²SCAN+rVV10", "program": "dft"}, "notes": ["The remaining notes are on the crystal's structure and ground state.", "r²SCAN leaves the 4f electron of trivalent Ce at the Fermi level, which can make an insulator a metal. A partly filled 4f shell has several states in r²SCAN, and a calculation can end in one that is up to 0.1 eV per atom above the lowest.", "r²SCAN+rVV10 can give a metal moments that are too large, or that the real one lacks, and can choose the wrong order."], "caution": "The crystal's structure or ground state is in some doubt; see the notes after the results.", "structure": {"cell": {"a": 8.179, "c": 23.177}, "sites": [["Rb", "9d", 0.5, 0, 0.5], ["Ce", "9e", 0.5, 0, 0], ["In", "3a", 0, 0, 0], ["S", "6c", 0, 0, 0.2677], ["S", "18h", 0.1603, 0.8397, 0.063]], "relaxed_in": "r²SCAN+rVV10", "starting_structure": "a calculated one from the Alexandria database"}, "ground_state": {"method": "r²SCAN+rVV10", "program": "dft", "energy_above_hull_meV_per_atom": 55, "magnetic_order": "ferrimagnetic", "kind_of_order_is_decided_in_this_method": false}, "notes_on_the_results": {"notes": ["The anisotropy is not settled, since the spins' response to spin–orbit coupling could not be solved.", "The remaining notes are on the crystal's structure and ground state.", "The magnetic order is undecided, since the lowest states are too close to rank with confidence.", "The magnetic order is in doubt, since the runs that ranked the orders may have filled the orbitals differently.", "The ground state's Fermi level lies less than 0.1 eV above a gap of about 1.2 eV, with 2 electrons between them for every 15 atoms, and less than 0.1 eV below a gap of about 0.5 eV, with 1 hole between them for every 15 atoms."]}, "run_times": {"this_calculation": ["r²SCAN single point with force-theorem magnetic anisotropy, stopped by an error (15 atoms, 100 k-points, spin-polarised): 90 s on 16 vCPUs (AMD EPYC)."]}}